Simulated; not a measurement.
{"formula": "SiS2", "space_group": "I-42d", "property": "point defect", "of": {"defect": "F on S's site"}, "method": {"name": "HSE06 supercell at one k-point, with the atoms held where r²SCAN left them after a search in PBEsol, and corrected for its size", "program": "VASP 6.6.1, with our DFT code for the band gap and the permittivities, and pydefect 0.10.1 for the correction", "known_error": "Twenty donors' levels were 0.13 eV from measured ones on average, but the eight deeper than 0.1 eV were 0.3 off and the worst 1.2."}, "notes": ["Charges from +1 to −3 were calculated, in a supercell of 48 atoms whose images lie 11.1 Å apart. There, at one mean-value k-point, away from Γ, VASP relaxed 17 defect structures with PBEsol, and then, with r²SCAN, the best at each charge that the defect held. A relaxation stops, often at its first step in the second functional, once it is predicted to gain under 4 meV more in the first or 8 meV in the second, and that gain is counted. One that runs out of steps may have up to 50 meV left. The size correction (after Kumagai and Oba) uses a static permittivity of 6.7 to 7.7 by axis.", "Only the nearest neighbours are listed, so longer bonds may be left out.", "The remaining notes are on the crystal's structure and ground state.", "The measured crystal that matches it was made under high pressure, and may be only metastable at normal pressure.", "A real form can lie above another if it is made at high pressure or temperature. DFT can also misrank two forms, as r²SCAN puts rutile above anatase, and hcp Co above bcc.", "The gap in r²SCAN is typically 20 to 30% too narrow, by our tests."], "caution": "Some of these results are doubtful; see the notes after them.", "values": {"host_band_gap_eV": 4.2, "stable_charges": [1, 0, -1], "transition_levels": [{"charges": "+1/0", "above_valence_band_eV": 2.08, "below_conduction_band_eV": 2.13}, {"charges": "0/-1", "above_valence_band_eV": 2.98, "below_conduction_band_eV": 1.23}]}, "structure": {"cell": {"a": 5.553, "c": 8.7}, "sites": [["Si", "4a", 0, 0, 0], ["S", "8d", 0.2177, 0.25, 0.125]], "relaxed_in": "r²SCAN", "starting_structure": "a measured one from the Crystallography Open Database"}, "ground_state": {"method": "r²SCAN", "program": "our DFT code", "energy_above_hull_meV_per_atom": 22, "magnetic_order": "none"}, "notes_on_the_results": {"notes": ["VASP then ran HSE06 on five of the defect's structures and on the perfect cell, with the atoms held. Those are the states that were stable in r²SCAN or might become so, and the hybrid hasn't tested any other charge. The valence-band top is the perfect cell's highest level, moved by r²SCAN's step from its k-point to the true top, and the gap of 4.2 eV is HSE06's by our DFT code.", "As the Fermi level rises through the gap, the defect's charge goes from +1 to 0, then −1. (+1/0) lies 2.08 eV above the valence-band top and 2.13 eV below the conduction-band bottom. (0/−1) lies 2.98 eV above the valence-band top and 1.23 eV below the conduction-band bottom.", "Counting from the valence-band top, the study from r²SCAN's energies, in the same gap, has (+1/0) at 2.04 eV; (0/−1) at 2.99 eV.", "At a charge of +1, it has 2 Si at 1.85 to 1.88 Å, where S had 2 Si at 2.14 Å, and lies 0.8 Å off the site. At a charge of 0, with one unpaired electron and 55% of the atoms' spin on one Si, it has 1 Si at 1.62 Å, where S had 2 Si at 2.14 Å (of which 1 Si is now 2.79 Å away), and lies 0.8 Å off the site. At a charge of −1, it has 1 Si at 1.66 Å, where S had 2 Si at 2.14 Å (of which 1 Si is now 2.80 Å away), and lies 1.1 Å off the site.", "HSE06 often makes so wide a gap too narrow, by a few tenths of an eV or, in the widest, by over 2 eV, so levels may lie further from one edge or both than is given, and one just inside the true gap may be missed.", "The remaining notes are on the crystal's structure and ground state.", "The crystal lies 22 meV per atom above another structure of this formula, one built by analogy with a form of GeS₂, in space group P2_1/c, whose strongest bonds, judged by their lengths, form layers."]}, "run_times": {"this_property": ["Our DFT code, r²SCAN single point (6 atoms, 75 k-points): 5 s on 4 vCPUs (AMD EPYC).", "Our DFT code, HSE06 single point with band energies (6 atoms, 75 k-points, bands at 2 k-points): 17 s on 16 vCPUs (AMD EPYC).", "Our DFT code, r²SCAN single point with band energies (6 atoms, 128 k-points, bands at 4 k-points): 5 s on 4 vCPUs (AMD EPYC).", "Our DFT code, r²SCAN DFPT Γ-point phonons, permittivity and Born charges with their ground state (6 atoms, 75 k-points, further k-points of its own for the field's response): 19 s on 4 vCPUs (AMD EPYC).", "pydefect, finite-size charge corrections, 22 runs: 2 to 3 s each on 4 vCPUs (Intel Xeon), summing to 47 s.", "Its runs, timed or not, include those on the perfect crystal, and the semilocal search for the defect's structures."]}}